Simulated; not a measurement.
{"formula": "La3SbO7", "space_group": "Cmcm", "property": "surface energy and band edges", "of": {"face": "(1 1 0)", "terminations": ["half a plane of O, with O at 0.24 Å beneath it as cut", "half a plane of O, with O at 1.46 Å beneath it as cut"]}, "method": {"name": "r²SCAN on a slab, with HSE06 for the band edges that are marked so", "program": "dft", "known_error": "In our tests on ten faces, ionisation energies were on average 0.4 eV off in HSE06 and 0.8 in r²SCAN, and up to 1.1 and 1.7 too low (MgO), and seven faces' affinities 0.3 and 0.4 eV off on average, and up to 0.9 and 1.2; the surface energy is untested."}, "notes": ["The band edges are the crystal's own, and leave out the face's states in the gap, which either side may hold.", "The cut leaves half of one plane on each side, and a face that ends in a whole plane can have very different values.", "The cut breaks 15.2 La–O (2.35 to 2.80 Å) and 1.9 Sb–O (1.99 Å) bonds per nm², for the two new faces together.", "The slab's two sides differ, so its energy and stress are their means, and any pair of numbers is in the order of the terminations.", "The slab is bare and stoichiometric. A learned potential (PET-OMat) chose its cut and starting positions, from which r²SCAN relaxed it, with its middle held. A reconstruction may have been missed.", "The values leave out spin–orbit coupling.", "The remaining notes are on the crystal's structure and ground state.", "The gap in r²SCAN is typically 20 to 30% too narrow, by our tests."], "caution": "Some of these results are doubtful; see the notes after them.", "structure": {"cell": {"a": 11.18, "b": 7.619, "c": 7.765}, "sites": [["La", "4a", 0, 0, 0], ["La", "8g", 0.2275, 0.2969, 0.25], ["Sb", "4b", 0, 0.5, 0], ["O", "4c", 0, 0.4241, 0.25], ["O", "8g", 0.1305, 0.0237, 0.25], ["O", "16h", 0.1243, 0.3167, 0.5346]], "relaxed_in": "r²SCAN", "starting_structure": "a calculated one from the Materials Project", "slab": {"atoms": 66, "thickness_A": 18.9, "surface_cell": {"a": 6.76, "b": 7.76, "gamma": 90.0}}}, "values": {"mean_surface_energy_J_per_m2": 1.03, "ionisation_energy_eV": [5.64, 6.56], "electron_affinity_eV": [1.99, 2.92], "ionisation_energy_hse06_eV": [6.34, 7.22], "electron_affinity_hse06_eV": [1.72, 2.61], "filled_surface_states_above_valence_top_eV": 0.62, "empty_surface_states_below_conduction_bottom_eV": 0.46, "mean_tensile_surface_stress_averaged_over_directions_N_per_m": 1.4, "outer_atoms_move_out_from_slab_middle_A": [{"O": -0.3}, {"O": -0.45}]}, "ground_state": {"method": "r²SCAN", "program": "dft", "energy_above_hull_meV_per_atom": 0, "magnetic_order": "none"}, "notes_on_the_results": {"notes": ["The surface stress isn't converged with thickness: a thinner slab gives 1.1 N/m.", "The remaining notes are on the crystal's structure and ground state.", "Learned potentials relaxed some other structures of this formula and put them higher, and DFT didn't calculate them, so one may still be lower."]}, "run_times": {"this_property": ["The learned potential PET-OMat, first guess at the structure, which DFT may not use (22 atoms): 11 s on 4 vCPUs (AMD EPYC).", "The learned potential PET-OMat, screening and relaxations of candidate slabs, 4 runs (at most 128 atoms): from 3.1 min (1 face) to 8.8 min (13 faces) on 16 vCPUs (AMD EPYC), summing to 21 min.", "r²SCAN single point, 12 runs: from 12 s (44 atoms, 24 k-points) to 4.0 min (66 atoms, 56 k-points, cell with vacuum) on 16 vCPUs (AMD EPYC), summing to 13 min.", "r²SCAN single point, 4 runs: from 15 s (22 atoms, 36 k-points) to 41 s (44 atoms, 9 k-points, cell with vacuum) on 4 vCPUs (AMD EPYC), summing to 97 s.", "r²SCAN relaxation in a fixed cell, 6 runs (cell with vacuum): from 40 s (44 atoms, 9 k-points, 8 steps) to 4.9 min (132 atoms, 6 k-points, 8 steps) on 16 vCPUs (AMD EPYC), summing to 10 min.", "r²SCAN single point with band energies, 3 runs (cell with vacuum): from 43 s (66 atoms, 9 k-points, bands at 16 k-points) to 6.3 min (132 atoms, 6 k-points, bands at 17 k-points) on 16 vCPUs (AMD EPYC), summing to 9.5 min.", "r²SCAN single point with band energies (22 atoms, 3×3×3 k-mesh, bands at 1 k-point): 10 s on 4 vCPUs (AMD EPYC).", "HSE06 single point with band energies (22 atoms, 3×3×3 k-mesh, bands at 3 k-points): 31 s on 16 vCPUs (AMD EPYC).", "HSE06 single point, 3 runs (cell with vacuum): from 13 min (44 atoms, 4 k-points) to 37 min (88 atoms, 2 k-points) on 16 vCPUs (AMD EPYC), summing to 73 min.", "Together these used 34 vCPU-hours.", "These runs were for 3 cuts of its faces together."]}}